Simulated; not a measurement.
{"formula": "CsCdAuS2", "space_group": "Cmme", "property": "the gap and the moments in a hybrid functional", "method": {"name": "a hybrid functional, starting from the crystal as relaxed in r²SCAN+rVV10", "program": "dft", "settings": {"hybrid": "r2SCAN0"}, "run_in": "r²SCAN0", "as_run": ["The DFT code calculated the crystal as relaxed in r²SCAN+rVV10, with no atom moved, in r²SCAN0, which has 25% exact exchange at every range, with the rest of exchange and correlation from r²SCAN."], "in_general": "Bands and any moments are made self-consistent in the hybrid from the ground state's magnetic order, with atoms held and without spin–orbit coupling. The less a crystal screens, the more exact exchange it needs. In our tests against 125 nonmagnetic solids' measured gaps, HSE06 was mostly nearer where PBE0 gave under 5 eV, which averaged 0.5 too wide. PBE0 was nearer above. Beyond 6.5 eV both fell short. The DFT code gives the levels and the moments, and our own scripts find the band edges among them."}, "notes": ["The DFT code calculated the crystal as relaxed in r²SCAN+rVV10, with no atom moved, in r²SCAN0, which has 25% exact exchange at every range, with the rest of exchange and correlation from r²SCAN."], "structure": {"cell": {"a": 6.532, "b": 13.949, "c": 6.056}, "sites": [["Cs", "4g", 0, 0.25, 0.2713], ["Cd", "4a", 0.25, 0, 0], ["Au", "4d", 0, 0, 0.5], ["S", "8m", 0, 0.1103, 0.7869]], "relaxed_in": "r²SCAN+rVV10", "starting_structure": "a measured one from the Crystallography Open Database"}, "values": {"band_gap_by_r²SCAN0_in_eV": 4.01}, "notes_on_the_results": {"notes": ["Band gap (r²SCAN0): 4.01 eV, indirect, from the zone-boundary point k = (0, 0, 0.5) to the zone-boundary point k = (0, 1, 0). The least direct gap is 4.26 eV, at the zone-boundary point k = (0, 1, 0). r²SCAN+rVV10's own gap is 2.53 eV, from the zone-boundary point k = (0, 0, 0.5) to a point near k = (0, 0, 0.11), and its least direct gap is 2.74 eV. Here k is in the reciprocal axes of the conventional cell."]}, "run_times": {"this_calculation": ["r²SCAN0 single point with band energies (10 atoms, 36 k-points, bands at 5 k-points): 29 s on 16 vCPUs (Intel Xeon)."]}}